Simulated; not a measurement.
{"material": "amorphous SiO₂/largely crystalline HfO₂ with an oxide layer of 75% Rb and 25% Ga", "family": "dipole layers between amorphous silica and largely crystalline hafnia", "design": {"dopant": "Ga", "codopant": "Rb", "share": 75}, "added_cations_1e14_per_cm2": {"Ga": 1.81, "Rb": 5.44}, "method": "Learned potentials made this structure. NEP89 quenched the two films, and PET-MAD relaxed them, and then, with every mass set to 25 u, melted the middle of the stack at 5000 K, held it at 3200 K for 4.5 ps, cooled it to 1400 K in 9 ps and then to 100 K, and relaxed it. r²SCAN at 500 eV (PAW, Γ point, dipole correction) then relaxed it for up to 12 steps, towards 0.12 eV/Å. Atoms tagged 0 stayed where the potentials put them, and those tagged 2 moved as one body. The undoped stacks' and crystalline oxides' values were calculated beforehand in the DFT code, with the same PAW files. A threshold shift is the vacuum step of a blank, which is the same stack with a layer of HfO₂, less this stack's.", "check_against_measurements": "This method missed its check: for six elements, differences between mean shifts were 0.32 V off, where 0.25 was allowed and predicting no change gives 0.44. That supports a large change's direction, and not its size. The other quantities are unchecked. No measured shift was compared for Ga. No measured shift was compared for Rb.", "limits": "There is no silicon channel, gate metal or fixed charge, and the layer was put at the interface by hand. The potentials have no explicit long-range electrostatics. PET-MAD's energies favour large dipoles more than r²SCAN's do, so it probably exaggerates differences between layers. The slab's free faces can set its gap. The melt's height is fixed by an assumed volume for each oxide, which the added thickness mostly repeats.", "note": "This is one small glass. Its step scatters from glass to glass by 0.6 to 1.2 V, depending on the layer, so only the mean of many is a prediction. A state's shares are as the DFT code divides it among the atoms, and another division would give other shares.", "zero_of_the_shifts": "The blank only adds HfO₂ to HfO₂, which should shift nothing, yet its vacuum step lies 0.26 ± 0.05 V from that of the stack with no layer, for an unknown cause. So the zero of these shifts is unsure by about that much, and those from the blank were mostly more negative than the measured ones.", "threshold_shift_of_all_cells_V": {"mean": -1.394, "standard_error": 0.114, "cells": 125, "mean_from_the_stack_with_no_layer": -1.127}, "r2SCAN": {"vacuum_step_hafnia_less_silica_eV": -0.326, "slab_gap_eV": 3.879, "highest_filled_state_shares": {"O": 0.93, "Si": 0.0, "Hf": 0.04, "Rb": 0.01, "Ga": 0.01}, "lowest_empty_state_shares": {"O": 0.6, "Si": 0.1, "Hf": 0.08, "Rb": 0.18, "Ga": 0.04}, "threshold_shift_V": -1.063, "largest_force_left_eV_per_angstrom": 0.101, "dopants": {"Ga": {"effective_coordination_number": 3.88, "oxygen_bond_angstrom": 1.86, "share_of_its_oxygens_on_Si": 0.0, "share_of_its_oxygens_on_Hf": 1.0}, "Rb": {"effective_coordination_number": 5.93, "oxygen_bond_angstrom": 2.946, "share_of_its_oxygens_on_Si": 0.46, "share_of_its_oxygens_on_Hf": 0.57}}, "Si_O_Si_bridges": 46, "oxygens_on_one_Si": 4, "O_O_bonds": 0}, "structure_from_the_learned_potentials": {"cell_angstrom": [10.5, 10.5, 29.0], "elements": "O O O Si O O Si Si O O O O O O Si O O Si Si O O O Si O O Si Si Si Si O O O Si Si O O O O O O O O O Si O Si O O O O O O Si Si Si O Si O Si O Si O O Si O Si Si O O O O O O O Hf O O O Hf O O O Hf O O O O Hf Hf Hf O Hf Hf Hf O Hf Hf O Hf O Hf Hf O O O Hf Hf O O O O O Hf O O O Hf O O O Hf Hf O Hf O Hf Hf O O O O O O O O O Hf O O O O O O O O Rb Ga Rb Rb Rb Rb O O O Ga Rb O O", "tags": "00101011101100111000011000001111010101111000110011001100011111110000110021212221121112122211212111211121221221111212221222212111111222112222121211111111111111", "positions_angstrom": [[1.993, 1.491, 8.812], [4.124, 2.274, 7.416], [1.807, 9.307, 12.184], [9.264, 4.665, 5.891], [8.538, 8.894, 10.049], [5.684, 2.677, 5.384], [4.778, 10.126, 9.442], [3.868, 4.132, 11.01], [8.291, 0.898, 10.365], [8.797, 4.752, 7.446], [6.85, 7.966, 12.141], [1.003, 5.696, 9.599], [2.145, 7.383, 7.876], [10.11, 0.345, 8.568], [6.407, 5.531, 10.284], [9.888, 8.197, 12.621], [3.59, 3.568, 9.557], [0.971, 0.713, 7.805], [4.201, 2.12, 5.81], [4.209, 0.537, 5.448], [8.827, 8.846, 5.901], [4.572, 2.99, 11.942], [8.679, 10.305, 9.212], [0.707, 1.694, 6.522], [6.186, 9.282, 5.88], [2.077, 8.446, 6.643], [9.853, 7.606, 6.211], [4.667, 9.713, 6.268], [4.971, 1.44, 11.602], [4.254, 8.357, 12.584], [7.611, 5.14, 11.335], [6.549, 4.529, 9.025], [0.854, 7.152, 8.84], [8.812, 4.047, 11.174], [7.365, 2.613, 7.515], [4.907, 5.361, 10.886], [4.688, 10.034, 7.857], [3.51, 9.431, 10.193], [1.453, 6.696, 12.049], [0.698, 8.196, 10.086], [3.855, 0.46, 12.312], [10.065, 7.369, 7.837], [2.804, 2.816, 5.237], [7.881, 3.848, 8.433], [4.862, 1.171, 10.003], [8.054, 1.22, 11.982], [1.689, 9.894, 7.248], [1.978, 3.761, 7.514], [10.257, 4.628, 11.665], [6.7, 7.002, 9.74], [3.549, 8.567, 5.968], [7.71, 10.076, 7.904], [3.372, 9.439, 11.818], [1.14, 5.383, 11.194], [2.926, 2.761, 8.383], [8.186, 3.61, 5.218], [1.425, 3.113, 6.128], [6.063, 9.464, 10.12], [5.64, 7.772, 13.305], [6.018, 8.551, 14.617], [7.105, 8.33, 10.584], [8.466, 2.828, 12.138], [6.415, 1.158, 12.235], [0.674, 8.144, 11.762], [9.304, 6.249, 5.475], [7.235, 2.443, 5.893], [7.643, 9.903, 6.294], [7.726, 0.898, 5.602], [8.894, 3.528, 9.652], [2.384, 4.403, 11.601], [0.268, 4.088, 5.558], [0.856, 7.983, 5.659], [8.441, 4.918, 23.729], [6.914, 6.925, 17.792], [1.897, 3.165, 23.353], [1.28, 3.496, 18.92], [8.439, 1.419, 23.725], [0.426, 10.166, 21.968], [9.812, 8.415, 22.254], [7.075, 1.39, 19.896], [5.032, 5.312, 16.325], [0.424, 3.167, 21.966], [5.726, 8.466, 18.361], [4.374, 10.198, 18.054], [8.778, 5.022, 16.697], [3.148, 10.173, 21.77], [4.443, 8.443, 20.148], [1.898, 10.166, 23.356], [1.898, 6.665, 23.349], [7.148, 6.666, 23.357], [9.62, 8.436, 20.18], [3.032, 3.08, 19.607], [4.564, 8.418, 22.252], [3.173, 10.151, 19.668], [3.192, 8.418, 23.722], [8.345, 10.202, 19.565], [6.854, 4.851, 17.127], [9.465, 2.979, 18.067], [7.144, 3.165, 23.354], [1.95, 8.684, 19.237], [8.181, 3.156, 19.613], [8.167, 6.66, 19.517], [0.749, 1.417, 23.782], [1.434, 6.207, 18.903], [3.192, 4.915, 23.72], [9.812, 1.416, 22.254], [0.346, 1.505, 18.358], [6.001, 8.42, 23.782], [5.674, 3.165, 21.964], [9.756, 10.308, 18.121], [9.581, 1.436, 20.162], [9.646, 6.911, 18.08], [5.659, 1.369, 18.458], [3.15, 6.668, 21.766], [3.576, 3.189, 14.905], [5.676, 6.668, 21.967], [4.559, 1.415, 22.254], [0.751, 4.919, 23.779], [9.516, 4.924, 20.033], [8.4, 10.166, 21.771], [7.147, 10.166, 23.354], [9.81, 4.916, 22.254], [8.442, 8.416, 23.727], [10.498, 4.882, 17.918], [0.751, 8.413, 23.78], [3.233, 6.72, 19.54], [5.089, 4.478, 14.625], [6.758, 2.906, 17.841], [7.127, 8.444, 19.836], [4.416, 1.442, 20.122], [7.113, 4.905, 19.29], [8.398, 6.666, 21.771], [0.426, 6.666, 21.96], [6.0, 4.916, 23.779], [6.874, 10.229, 17.945], [1.902, 1.15, 19.596], [4.563, 4.916, 22.25], [5.998, 1.416, 23.78], [3.145, 3.162, 21.767], [3.19, 1.418, 23.73], [4.154, 7.266, 17.932], [8.396, 3.17, 21.77], [1.326, 4.558, 16.452], [5.678, 10.167, 21.961], [1.298, 1.678, 16.604], [4.929, 0.525, 15.085], [2.496, 3.079, 16.398], [8.585, 6.18, 13.932], [2.779, 6.924, 15.633], [0.948, 1.502, 12.074], [8.685, 9.36, 15.233], [5.361, 6.176, 13.527], [3.863, 2.653, 17.818], [6.811, 3.84, 15.129], [0.398, 7.837, 19.011], [9.302, 2.654, 15.169], [3.979, 4.884, 20.026], [8.906, 0.524, 13.079]]}, "structure_after_r2SCAN": {"cell_angstrom": [10.5, 10.5, 29.0], "elements": "O O O Si O O Si Si O O O O O O Si O O Si Si O O O Si O O Si Si Si Si O O O Si Si O O O O O O O O O Si O Si O O O O O O Si Si Si O Si O Si O Si O O Si O Si Si O O O O O O O Hf O O O Hf O O O Hf O O O O Hf Hf Hf O Hf Hf Hf O Hf Hf O Hf O Hf Hf O O O Hf Hf O O O O O Hf O O O Hf O O O Hf Hf O Hf O Hf Hf O O O O O O O O O Hf O O O O O O O O Rb Ga Rb Rb Rb Rb O O O Ga Rb O O", "tags": "00101011101100111000011000001111010101111000110011001100011111110000110021212221121112122211212111211121221221111212221222212111111222112222121211111111111111", "positions_angstrom": [[1.993, 1.491, 8.812], [4.124, 2.274, 7.416], [1.792, 9.401, 12.166], [9.264, 4.665, 5.891], [8.566, 8.963, 10.09], [5.684, 2.677, 5.384], [4.802, 10.16, 9.435], [3.888, 4.213, 10.952], [8.221, 0.962, 10.294], [8.797, 4.752, 7.446], [6.858, 8.137, 12.218], [1.003, 5.709, 9.599], [2.145, 7.383, 7.876], [10.11, 0.345, 8.568], [6.442, 5.556, 10.29], [9.905, 8.222, 12.575], [3.585, 3.612, 9.525], [0.971, 0.713, 7.805], [4.201, 2.12, 5.81], [4.209, 0.537, 5.448], [8.827, 8.846, 5.901], [4.685, 3.108, 11.839], [8.677, 10.341, 9.205], [0.707, 1.694, 6.522], [6.186, 9.282, 5.88], [2.077, 8.446, 6.643], [9.853, 7.606, 6.211], [4.667, 9.713, 6.268], [5.0, 1.532, 11.547], [4.259, 8.617, 12.66], [7.591, 5.072, 11.363], [6.57, 4.582, 9.005], [0.854, 7.152, 8.84], [8.84, 4.029, 11.18], [7.365, 2.613, 7.515], [4.906, 5.457, 10.809], [4.688, 10.034, 7.857], [3.52, 9.48, 10.172], [1.476, 6.757, 12.023], [0.723, 8.227, 10.057], [3.788, 0.636, 12.204], [10.065, 7.369, 7.837], [2.804, 2.816, 5.237], [7.881, 3.848, 8.433], [4.916, 1.213, 9.952], [8.067, 1.217, 11.925], [1.689, 9.894, 7.248], [1.978, 3.761, 7.514], [10.266, 4.677, 11.656], [6.823, 7.032, 9.836], [3.549, 8.567, 5.968], [7.71, 10.076, 7.904], [3.346, 9.587, 11.78], [1.156, 5.422, 11.197], [2.926, 2.761, 8.383], [8.186, 3.61, 5.218], [1.425, 3.113, 6.128], [6.069, 9.467, 10.103], [5.626, 7.932, 13.343], [5.949, 8.617, 14.731], [7.142, 8.401, 10.646], [8.565, 2.794, 12.142], [6.423, 1.215, 12.206], [0.696, 8.211, 11.725], [9.304, 6.249, 5.475], [7.235, 2.443, 5.893], [7.643, 9.903, 6.294], [7.726, 0.898, 5.602], [8.894, 3.538, 9.649], [2.424, 4.471, 11.594], [0.268, 4.088, 5.558], [0.856, 7.983, 5.659], [8.694, 5.01, 23.239], [7.119, 6.982, 17.315], [2.15, 3.258, 22.863], [1.566, 3.578, 18.366], [8.692, 1.511, 23.235], [0.678, 10.259, 21.478], [10.065, 8.508, 21.764], [7.322, 1.473, 19.433], [5.021, 5.213, 16.083], [0.676, 3.26, 21.476], [5.944, 8.562, 17.809], [4.609, 10.289, 17.598], [8.912, 5.042, 16.369], [3.401, 10.266, 21.28], [4.688, 8.528, 19.645], [2.151, 10.259, 22.865], [2.151, 6.757, 22.859], [7.401, 6.758, 22.867], [9.857, 8.515, 19.684], [3.288, 3.166, 19.134], [4.817, 8.51, 21.761], [3.41, 10.235, 19.211], [3.445, 8.51, 23.231], [8.581, 10.283, 19.087], [6.957, 4.953, 16.752], [9.726, 3.033, 17.628], [7.397, 3.258, 22.864], [2.171, 8.792, 18.759], [8.416, 3.249, 19.148], [8.397, 6.751, 19.034], [1.002, 1.509, 23.291], [1.666, 6.322, 18.345], [3.445, 5.008, 23.229], [10.064, 1.509, 21.764], [0.597, 1.571, 17.915], [6.254, 8.512, 23.292], [5.927, 3.257, 21.473], [10.01, 10.378, 17.643], [9.832, 1.51, 19.677], [9.856, 7.028, 17.559], [5.907, 1.447, 17.996], [3.403, 6.76, 21.275], [3.672, 3.167, 14.483], [5.929, 6.76, 21.477], [4.812, 1.508, 21.764], [1.004, 5.011, 23.289], [9.764, 5.023, 19.517], [8.652, 10.259, 21.28], [7.4, 10.259, 22.863], [10.063, 5.009, 21.764], [8.695, 8.509, 23.237], [10.697, 4.96, 17.439], [1.004, 8.506, 23.29], [3.457, 6.818, 19.043], [5.13, 4.546, 14.322], [7.008, 2.994, 17.402], [7.358, 8.539, 19.301], [4.664, 1.529, 19.644], [7.306, 4.998, 18.909], [8.651, 6.759, 21.281], [0.679, 6.758, 21.47], [6.252, 5.008, 23.288], [7.136, 10.347, 17.447], [2.149, 1.247, 19.144], [4.816, 5.008, 21.759], [6.251, 1.508, 23.29], [3.398, 3.254, 21.276], [3.443, 1.51, 23.239], [4.361, 7.381, 17.433], [8.649, 3.262, 21.279], [1.479, 4.618, 15.93], [5.931, 10.26, 21.471], [1.544, 1.674, 16.124], [4.171, 0.326, 14.988], [2.665, 3.172, 16.025], [8.806, 6.115, 13.831], [2.799, 7.002, 15.237], [1.107, 1.732, 13.105], [8.724, 9.216, 15.06], [5.253, 6.35, 13.411], [4.099, 2.681, 17.346], [6.932, 4.103, 14.738], [0.623, 7.941, 18.488], [8.768, 2.268, 15.184], [4.201, 4.983, 19.51], [8.887, 0.434, 12.985]]}, "run_times": ["melt and quench of 2 cells with the learned potential PET-MAD, 64 runs (158 atoms): 2,617 to 5,335 s each on 4 vCPUs (AMD EPYC, Intel Xeon).", "r²SCAN relaxation, 125 runs (158 atoms): 124 to 1,173 s each on 16 vCPUs (AMD EPYC, Intel Xeon).", "HSE06 single point, 4 runs (158 atoms): 615 to 832 s each on 16 vCPUs (Intel Xeon)."]}